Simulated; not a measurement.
{"formula": "Mg", "space_group": "P6_3/mmc", "property": "the optical frequencies, with the atoms that move in each", "method": {"name": "lattice dynamics at Γ, starting from the crystal as relaxed in vdW-DF3-opt2", "program": "VASP 6.6.1", "run_in": "vdW-DF3-opt2", "as_run": ["VASP calculated the vibrations at Γ from displacements in vdW-DF3-opt2, for the relaxed crystal."], "in_general": "The harmonic frequencies at the zone centre of the primitive cell are calculated in the ground state's own method and magnetic order, for a metal or an insulator. They leave out the longitudinal shift, anharmonicity and the rest of the zone, so they can't show that a crystal is stable. Against 15 or more crystals' measurements, r²SCAN's and HSE06's highest frequency was typically 2 or 3% off, more if soft. Our DFT code gives the force constants, or VASP the forces on displaced atoms, from which our own scripts take them. The scripts impose the crystal's symmetry and the acoustic sum rule, and find the modes."}, "notes": ["VASP calculated the vibrations at Γ from displacements in vdW-DF3-opt2, for the relaxed crystal."], "structure": {"cell": {"a": 3.17, "c": 5.207}, "sites": [["Mg", "2c", "1/3", "2/3", 0.25]], "relaxed_in": "vdW-DF3-opt2", "starting_structure": "a measured one from the Crystallography Open Database"}, "values": {"lowest_optical_vibration_at_Γ_in_cm⁻¹": 122, "highest_vibration_at_Γ_without_the_longitudinal_shift_in_cm⁻¹": 244}, "notes_on_the_results": {"notes": ["Optical vibrations at Γ in cm⁻¹: 122 (×2), 244.", "The root mean square of all the frequencies at Γ, with the three acoustic ones as zero, is 122 cm⁻¹."]}, "run_times": {"this_calculation": ["VASP, vdW-DF3-opt2 forces in one displaced cell for Γ phonons, 2 runs (2 atoms, 5,733 k-points): 69 s to 1.9 min each on 16 vCPUs (AMD EPYC)."]}}